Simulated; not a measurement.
{"formula": "CaAgNiF6", "space_group": "C2/c", "property": "band gap", "method": {"name": "HSE06, without phonons or spin–orbit coupling", "program": "dft", "known_error": "In our tests on 44 magnetic insulators of 3d metals, HSE06 missed the measured gap, mostly an edge of absorption, by 0.7 eV on average, and was usually too wide."}, "notes": ["The least direct gap is taken within one spin.", "HSE06's band edges were sought on its k-mesh, at points where the ground state's bands lie at or near their edges, and where its own levels pointed to a narrower gap. So a place that symmetry doesn't fix is usually taken from those bands, and is only rough.", "HSE06 can hold up moments and open a false gap in a compound that is really a metal, as many with one d electron or a mixed valence are.", "Coordinates of k are in the reciprocal axes of the conventional cell.", "The remaining notes are on the crystal's structure and ground state.", "r²SCAN+U can choose the wrong magnetic order, or give one to a crystal that really has none."], "caution": "The crystal's structure or ground state is in some doubt; see the notes after the results.", "values": {"band_gap_eV": 1.88, "gap_type": "indirect", "valence_top_at": "near k = (0.32, 0.01, −0.34)", "conduction_bottom_at": "near k = (0.37, 0, 0.24)", "least_direct_gap_eV": 1.96, "least_direct_gap_at": "near k = (0.33, 0.01, 0.46)", "sizes_of_the_largest_moments_within_atomic_spheres_μB": {"Ni": 1.71, "Ag": 0.63}}, "structure": {"cell": {"a": 5.398, "b": 9.879, "c": 9.165, "beta": 90.78}, "sites": [["Ag", "4a", 0, 0, 0], ["Ca", "4e", 0, 0.3215, 0.25], ["Ni", "4e", 0, 0.6514, 0.25], ["F", "8f", 0.1501, 0.2041, 0.8669], ["F", "8f", 0.1659, 0.4955, 0.8673], ["F", "8f", 0.1915, 0.1467, 0.3724]], "relaxed_in": "r²SCAN+U (U = 2.4 eV on Ni)", "starting_structure": "a calculated one from the Alexandria database"}, "ground_state": {"method": "r²SCAN+U", "program": "dft", "energy_above_hull_meV_per_atom": 90, "band_gap_eV": 0.43, "magnetic_order": "ferrimagnetic", "kind_of_order_is_decided_in_this_method": false}, "notes_on_the_results": {"notes": ["At their nearest, the two edges' k-points lie 0.29 Å⁻¹ apart.", "Both edges belong to the majority spin.", "The remaining notes are on the crystal's structure and ground state.", "The crystal's relaxation began in space group P-31c with 18 atoms in the primitive cell, and didn't keep that symmetry.", "The magnetic order is undecided, since the lowest states are too close to rank with confidence.", "The gap depends on the order: in r²SCAN+U and on the same k-points, another state, with opposed spins and no net moment, has a gap that is 0.25 eV wider."]}, "run_times": {"this_property": ["HSE06 single point with band energies (18 atoms, 30 k-points, bands at 9 k-points, spin-polarised): 38 s on 16 vCPUs (AMD EPYC)."]}}